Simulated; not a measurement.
{"material": "amorphous Si₅₉Ge₃₂B₉ oxide", "family": "silicate glasses and oxynitrides", "design": {"base": "Si", "second": "B", "second_percent": 9, "third": "Ge", "third_percent": 32, "fourth": null, "fourth_percent": 0, "nitrogen": 0}, "nominal_atomic_percent": {"B": 3.05, "Ge": 10.83, "O": 66.16, "Si": 19.97}, "method": "One cell of this glass, which learned potentials quenched from the melt and DFT then relaxed. One cell's values scatter about the glass's. Springs kept the hot anions from pairing. So fast a quench leaves more disorder than a real glass has, and the composition may really crystallise or unmix. VASP then calculated the cells in r²SCAN+rVV10 at one k-point, without spin. A cell counts as relaxed if no force is over 0.15 eV/Å. A learned potential proposes how the ions follow a strain or a field, and directions in which it slides are pinned. That can leave one cell's modulus a fifth too high. The moduli are Voigt's averages, an upper bound. Neighbours are counted within 1.32 times the cation's usual distance to its three nearest anions, and their means are over the cations. The mean bond length averages each kind of bond's median. The formation energy is from the elements' crystals and molecules, whose runs had their own cutoff and k-meshes, with no correction. The electrons' responses are plain r²SCAN's. The spectrum is of independent electrons on a finer mesh, with the empty bands raised by HSE06's shift. Tauc's line is fitted where α is 30,000 to 200,000 per cm, and no gap is given where it ends well below the cells' lowest transitions. The index is at 633 nm, from ε∞ in a finite field, with that spectrum's dispersion.", "check_against_measurements": {"summary": "Against measurements on dense films and bulk glasses of oxides and oxynitrides, this method's mean error, and its root-mean-square error in a change, were: density 1% low and 5% (45 cases); Young's modulus 18% low and 21% (29 cases); index 1% high and 3% (34 cases); dielectric constant κ 3% low and 37% (76 cases); Tauc gap 13% low and 23% (31 cases, and 1 with no value). Over amorphous materials of all sorts, they were 1% high and 2% for 50 bond lengths, and 1% high and 13% for 53 coordination numbers. No formation energy or thermal conductivity was compared.", "properties": {"density": {"bar": "met", "least_change_taken_as_resolved": "12%"}, "Young's modulus": {"bar": "missed, with an error in a change of 21% (23% among films), against a bar of 11% and 64% for predicting no change", "least_change_taken_as_resolved": "26%"}, "refractive index": {"bar": "missed, with an error in a change of 4.1% among films, against a bar of 3.5% and 19% for predicting no change", "least_change_taken_as_resolved": "7%"}, "dielectric constant κ": {"bar": "missed, with an error in a change of 37% (45% among films), against a bar of 15% and 90% for predicting no change", "least_change_taken_as_resolved": "57%"}, "Tauc gap": {"bar": "missed, with an error in a change of 23%, against a bar of 9% and 39% for predicting no change", "least_change_taken_as_resolved": "26%"}, "mean bond length": {"bar": "missed, with an error in a change of 2.7% among films, against a bar of 2% and 22% for predicting no change", "least_change_taken_as_resolved": "4%"}, "mean coordination number": {"bar": "missed, with an error in a change of 13% (15% among films), against a bar of 10% and 69% for predicting no change", "least_change_taken_as_resolved": "17%"}}}, "atoms_in_the_cell": {"B": 4, "Ge": 11, "O": 68, "Si": 20}, "density_g_per_cm3": 2.814, "youngs_modulus_gpa": 65.349, "mean_coordination": 3.914, "mean_bond_length_angstrom": 1.636, "formation_energy_ev_per_atom": -2.517, "bulk_modulus_gpa": 37.29, "shear_modulus_gpa": 27.05, "failures": [], "structure_from_the_learned_potential": {"cubic_cell_side_angstrom": 11.404, "positions_angstrom": {"B": [[8.695, 5.999, 3.478], [4.749, 2.754, 2.479], [9.204, 2.422, 8.705], [3.527, 11.366, 10.242]], "Ge": [[11.096, 5.363, 11.068], [2.825, 2.254, 0.293], [10.681, 11.072, 0.805], [6.299, 2.769, 4.756], [1.513, 10.744, 8.119], [5.493, 9.472, 10.508], [1.143, 1.726, 6.375], [5.876, 4.718, 9.712], [2.111, 6.93, 0.386], [8.669, 4.154, 6.533], [1.51, 9.318, 2.28]], "O": [[4.347, 3.325, 1.201], [4.693, 7.792, 7.182], [6.666, 10.2, 9.451], [4.881, 5.292, 11.002], [0.342, 8.279, 3.037], [8.636, 5.349, 7.806], [1.214, 2.745, 7.812], [8.977, 9.959, 8.4], [8.661, 0.432, 6.261], [5.338, 5.547, 2.31], [1.968, 0.239, 6.69], [8.736, 4.673, 3.107], [10.988, 1.52, 5.664], [9.554, 10.085, 1.686], [5.785, 3.006, 9.501], [7.379, 10.092, 3.067], [0.021, 7.877, 5.643], [3.836, 2.442, 7.854], [6.571, 1.048, 5.003], [3.7, 2.152, 3.049], [6.292, 9.697, 0.65], [10.345, 10.643, 10.575], [0.755, 4.935, 9.761], [2.648, 3.025, 10.169], [8.859, 2.393, 4.398], [6.779, 10.294, 6.829], [9.236, 1.151, 9.174], [0.877, 10.578, 1.269], [3.868, 10.008, 10.528], [2.415, 6.943, 10.057], [2.606, 7.461, 5.674], [9.486, 9.028, 4.217], [9.996, 4.419, 5.405], [5.651, 8.107, 2.562], [1.082, 6.633, 7.714], [1.639, 9.104, 7.545], [9.38, 3.477, 9.551], [9.764, 6.036, 10.189], [2.848, 4.822, 8.356], [2.083, 2.449, 5.095], [4.614, 0.618, 9.52], [7.129, 4.039, 5.653], [4.65, 2.952, 5.32], [3.363, 0.66, 0.195], [7.462, 5.089, 10.265], [5.998, 2.938, 2.974], [9.9, 6.578, 3.767], [0.403, 6.625, 0.629], [4.426, 9.267, 5.028], [3.858, 0.397, 4.894], [7.482, 6.615, 3.596], [10.993, 3.196, 3.067], [1.516, 2.689, 1.33], [10.581, 1.396, 1.092], [7.17, 7.996, 8.008], [2.912, 5.587, 1.204], [10.692, 3.985, 0.618], [8.955, 2.659, 7.38], [2.375, 10.086, 3.566], [5.342, 7.832, 9.853], [5.024, 6.732, 4.708], [5.664, 5.708, 8.305], [4.852, 10.574, 2.762], [2.572, 8.338, 1.282], [6.309, 1.362, 7.56], [9.643, 0.1, 3.82], [11.229, 11.188, 8.16], [2.227, 11.399, 9.547]], "Si": [[11.306, 2.786, 1.511], [8.811, 5.002, 9.399], [7.041, 0.432, 6.438], [3.879, 10.428, 4.052], [9.562, 1.072, 5.094], [6.061, 9.635, 2.237], [4.196, 7.795, 5.649], [5.882, 6.723, 3.324], [4.418, 5.039, 1.09], [9.732, 3.699, 3.942], [1.788, 5.898, 8.959], [8.983, 10.171, 3.196], [9.921, 11.088, 9.082], [5.714, 7.334, 8.348], [2.601, 3.221, 8.548], [3.549, 1.958, 4.675], [7.426, 9.591, 8.164], [1.324, 7.812, 6.623], [10.676, 7.944, 4.2], [5.136, 1.797, 8.604]]}}, "structure_relaxed_by_dft": {"cubic_cell_side_angstrom": 11.371, "positions_angstrom": {"B": [[8.664, 5.987, 3.461], [4.756, 2.737, 2.474], [9.169, 2.418, 8.678], [3.514, 11.317, 10.225]], "Ge": [[11.067, 5.363, 11.052], [2.839, 2.239, 0.314], [10.642, 11.037, 0.79], [6.307, 2.774, 4.733], [1.51, 10.707, 8.101], [5.476, 9.433, 10.465], [1.142, 1.719, 6.364], [5.856, 4.695, 9.677], [2.114, 6.925, 0.394], [8.652, 4.163, 6.518], [1.513, 9.313, 2.286]], "O": [[4.335, 3.304, 1.195], [4.664, 7.774, 7.168], [6.644, 10.155, 9.397], [4.853, 5.271, 10.961], [0.35, 8.27, 3.045], [8.612, 5.362, 7.787], [1.207, 2.728, 7.812], [8.955, 9.92, 8.353], [8.641, 0.417, 6.24], [5.31, 5.531, 2.303], [1.961, 0.22, 6.66], [8.708, 4.658, 3.093], [10.959, 1.532, 5.637], [9.525, 10.039, 1.674], [5.784, 2.985, 9.471], [7.347, 10.072, 3.057], [11.37, 7.852, 5.645], [3.824, 2.409, 7.826], [6.555, 1.046, 4.977], [3.706, 2.132, 3.047], [6.26, 9.704, 0.638], [10.314, 10.588, 10.529], [0.769, 4.915, 9.757], [2.673, 3.012, 10.154], [8.816, 2.39, 4.391], [6.757, 10.239, 6.777], [9.197, 1.146, 9.146], [0.877, 10.554, 1.25], [3.84, 9.946, 10.482], [2.425, 6.934, 10.031], [2.584, 7.434, 5.651], [9.448, 9.007, 4.211], [9.986, 4.408, 5.388], [5.617, 8.091, 2.536], [1.078, 6.594, 7.698], [1.631, 9.063, 7.541], [9.354, 3.481, 9.521], [9.741, 6.043, 10.168], [2.859, 4.802, 8.34], [2.086, 2.464, 5.099], [4.61, 0.601, 9.512], [7.116, 4.06, 5.629], [4.658, 2.979, 5.302], [3.361, 0.632, 0.218], [7.434, 5.096, 10.241], [6.007, 2.932, 2.952], [9.873, 6.561, 3.748], [0.399, 6.645, 0.634], [4.397, 9.246, 5.02], [3.865, 0.415, 4.921], [7.453, 6.603, 3.578], [10.963, 3.167, 3.065], [1.512, 2.677, 1.328], [10.535, 1.393, 1.073], [7.157, 7.946, 7.963], [2.885, 5.555, 1.199], [10.657, 3.987, 0.633], [8.908, 2.652, 7.35], [2.347, 10.112, 3.576], [5.344, 7.783, 9.827], [5.007, 6.716, 4.695], [5.644, 5.671, 8.259], [4.824, 10.564, 2.763], [2.589, 8.325, 1.305], [6.294, 1.333, 7.542], [9.623, 0.106, 3.791], [11.199, 11.179, 8.127], [2.215, 0.008, 9.525]], "Si": [[11.272, 2.773, 1.506], [8.787, 5.009, 9.38], [7.018, 0.418, 6.408], [3.861, 10.424, 4.062], [9.536, 1.067, 5.074], [6.026, 9.624, 2.226], [4.173, 7.771, 5.632], [5.857, 6.712, 3.308], [4.396, 5.018, 1.084], [9.706, 3.689, 3.929], [1.797, 5.876, 8.943], [8.95, 10.142, 3.182], [9.887, 11.055, 9.041], [5.697, 7.294, 8.313], [2.602, 3.202, 8.534], [3.553, 1.973, 4.679], [7.407, 9.543, 8.113], [1.308, 7.775, 6.611], [10.641, 7.923, 4.195], [5.125, 1.773, 8.583]]}}, "run_times": ["melt and quench on the learned potential PET-MAD-S 1.6 (with VASP's single points, to correct its pressure), 6 runs (98 to 103 atoms): 6,222 to 13,692 s each on 4 vCPUs (AMD EPYC).", "r²SCAN+rVV10 relaxation in VASP, 6 runs (98 to 103 atoms): 489 to 1,273 s each on 16 vCPUs (AMD EPYC, Intel Xeon).", "r²SCAN response to a field in VASP, 4 runs (98 to 103 atoms): 2,041 to 2,635 s each on 16 vCPUs (AMD EPYC).", "r²SCAN+rVV10 force constants in VASP, 4 runs (98 to 103 atoms): 999 to 2,065 s each on 16 vCPUs (AMD EPYC).", "r²SCAN+rVV10 elastic constants in VASP, 6 runs (98 to 103 atoms): 1,487 to 3,022 s each on 16 vCPUs (AMD EPYC, Intel Xeon).", "HSE06 levels in VASP, 4 runs (98 to 103 atoms): 219 to 275 s each on 16 vCPUs (AMD EPYC).", "r²SCAN optical spectrum in VASP, 4 runs (98 to 103 atoms): 737 to 1,140 s each on 16 vCPUs (AMD EPYC).", "r²SCAN response to a field in VASP (again, by damped steps, as the Born charges had missed their sum rule) (100 atoms): 3,167 s on 16 vCPUs (AMD EPYC)."]}